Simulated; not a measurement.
{"formula": "YB2", "space_group": "P6/mmm", "property": "relaxed structure and ground state", "method": {"name": "r²SCAN", "program": "ABINIT 10.8.3", "in_general": "The crystal is relaxed with density functional theory in ABINIT, a plane-wave PAW code, using r²SCAN, a meta-GGA functional, with spin. DFT starts from a learned potential's guess (PET-MAD or PET-OMat) where that lies near the starting structure, and from the starting structure too where the guess goes far. A few collinear magnetic orders are tried wherever a moment survives, and the relaxation keeps the starting symmetry unless such an order lowers it. All this is at 0 K, for perfectly ordered crystals, without zero-point energy, spin–orbit coupling, a Hubbard U or long-range dispersion forces. ABINIT's PAW files are the JTH set, which was made with PBE."}, "structure": {"cell": {"a": 3.3, "c": 3.862}, "sites": [["Y", "1a", 0, 0, 0], ["B", "2d", "1/3", "2/3", 0.5]], "relaxed_in": "r²SCAN", "starting_structure": "a measured one from the Crystallography Open Database", "before_relaxation": {"space_group": "P6/mmm", "cell": {"a": 3.304, "c": 3.846}, "sites": [["Y", "1a", 0, 0, 0], ["B", "2d", "1/3", "2/3", 0.5]]}}, "values": {"volume_Å3_per_atom": 12.14, "density_g_per_cm3": 5.04, "formation_energy_eV_per_atom": -0.633, "band_gap_eV": 0.0, "magnetic_order": "none"}, "measured": ["Measured at an unlisted temperature: a = 3.304 Å and c = 3.846 Å (High Temperatures-High Pressures 22, 453, 1990; COD 1510853). The relaxed volume is 0.2% larger."], "notes_on_the_results": {"notes": ["Relaxed YB₂: space group P6/mmm, 3 atoms in the primitive cell, 12.14 Å³ per atom, 5.04 g/cm³", "Neighbours: Y has 12 B at 2.71 Å and 6 Y at 3.30 Å. B has 3 B at 1.91 Å and 6 Y at 2.71 Å.", "Formation energy: −0.633 eV per atom, from hcp Y (space group P6_3/mmc, ferromagnetic in r²SCAN, unlike the real metal; the moments lower it by about 40 meV per atom) and α-rhombohedral B (space group R-3m).", "Magnetism: no moments. No lower state came from starting with parallel spins.", "Band gap (r²SCAN): none, so it is a metal. The density of states at the Fermi level, averaged over about 0.1 eV, is 0.28 per eV per atom."]}, "run_times": {"this_calculation": ["ABINIT, r²SCAN single point, 3 runs (3 atoms, light settings): from 25 s (800 k-points) to 51 s (800 k-points, spin-polarised) on 16 vCPUs (AMD EPYC), summing to 1.9 min.", "The learned potential PET-OMat, finite-difference Hessian to precondition DFT's relaxation, 2 runs (3 atoms): 9 to 11 s each on 4 vCPUs (Intel Xeon).", "ABINIT, r²SCAN relaxation, 2 runs (3 atoms, 2 steps): 43 s (648 k-points) and 83 s (3,584 k-points) on 16 vCPUs (AMD EPYC).", "ABINIT, r²SCAN single point with band energies (3 atoms, 1,440 k-points, bands at 248 k-points): 48 s on 16 vCPUs (AMD EPYC).", "Together these used 78 vCPU-minutes."]}}